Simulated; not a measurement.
{"formula": "Ta3Nb2Pt", "space_group": "P4/mmm", "property": "Bader charges", "method": {"name": "r²SCAN, with Bader's analysis of the density", "program": "our DFT code", "known_error": "In our tests on over 100 crystals, our DFT code's and VASP's mean charges of an element differed by 0.01 e in the median, and by about 0.3 e at most, in perchlorates, where our DFT code's match a calculation with all the electrons."}, "notes": ["Sites are numbered by element in the order of the structure's list, and are given only where an element's atoms differ by 0.05 e or more.", "A Bader charge is not an oxidation state: in a salt it's usually smaller, and in an alloy it also counts how the atoms share the space.", "Our own script averages the atoms' charges, and gives any maximum of the density on a bond between two like atoms of a non-metal or metalloid to those atoms.", "Electrons between the atoms, as in an electride, count as an atom's unless the density has a maximum there.", "The values leave out spin–orbit coupling."], "values": {"mean_charges_e": {"Ta": 0.42, "Nb": 0.17, "Pt": -1.6}, "charges_of_unlike_sites_e": {"Ta1": 0.02, "Ta2": 0.62}, "mean_basin_volumes_Å3": {"Ta": 16.9, "Nb": 16.6, "Pt": 21.4}}, "structure": {"cell": {"a": 3.313, "c": 9.57}, "sites": [["Ta", "1a", 0, 0, 0], ["Ta", "2g", 0, 0, 0.3354], ["Nb", "2h", 0.5, 0.5, 0.1714], ["Pt", "1d", 0.5, 0.5, 0.5]], "relaxed_in": "r²SCAN", "starting_structure": "a calculated one from the Alexandria database"}, "ground_state": {"method": "r²SCAN", "program": "our DFT code", "energy_above_hull_meV_per_atom": 95, "magnetic_order": "none"}, "run_times": {"this_property": ["Our DFT code, r²SCAN single point with Bader charges (6 atoms, 864 k-points): 23 s on 4 vCPUs (AMD EPYC)."]}}